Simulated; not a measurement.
{"formula": "VGa2Al", "space_group": "I-4m2", "property": "relaxed structure and formation energy", "method": {"name": "r²SCAN", "program": "dft", "known_error": "On alloys and other crystals with few anions or none in our tests, it missed measured formation enthalpies by 0.05 eV per atom and volumes by 1.5% on average. Its competing phases and elements may have used one too. Put on one zero, their energies agreed within 0.13 meV per atom in nine of ten, but about one magnetic run in fifty ended in another state."}, "notes": ["A learned potential took the relaxation's first steps, and DFT finished it. No distortion of lower symmetry was looked for, except any that an order of spins or orbitals brings, so the crystal may be unstable against one.", "The hull is built from a list of measured and predicted phases of these elements, in the same method. Most of those were relaxed by a learned potential and then loosely by DFT, which in a few left the potential's cell as it was.", "In our tests the cohesive energies of 22 transition metals missed by 0.4 eV per atom on average, and a compound carries its elements' errors in proportion.", "The states at the Fermi level are averaged over about 0.1 eV.", "A label such as Ga1 counts that element's sites, in the structure's order.", "The formation energy is relative to bcc V, α-Ga and fcc Al.", "Our list of phases has no other structure of this formula, so none was compared."], "values": {"formation_energy_eV_per_atom": -0.27, "energy_above_hull_meV_per_atom": 20, "cohesive_energy_eV_per_atom": 3.76, "band_gap_eV": 0.0, "states_at_fermi_level_per_eV_per_atom": 0.15, "unenhanced_sommerfeld_coefficient_mJ_per_K2_per_mol_of_atoms": 0.36, "density_g_per_cm3": 6.3, "volume_Å3_per_atom": 14.33, "magnetic_order": "none", "dimensions_of_bonding": 3, "is_polar": false, "nearest_neighbours_Å": {"Ga–Al": 2.62, "V–Ga": 2.62}, "neighbours": {"V": "8 Ga (4 at 2.62 and 4 at 2.79 Å) and 4 Al at 2.79 Å [cuboctahedron]", "Ga1": "4 V at 2.62 Å, 4 Ga at 2.79 Å and 4 Al at 2.79 Å [cuboctahedron]", "Ga2": "4 Al at 2.62 Å, 4 V at 2.79 Å and 4 Ga at 2.79 Å [cuboctahedron]", "Al": "8 Ga (4 at 2.62 and 4 at 2.79 Å) and 4 V at 2.79 Å [cuboctahedron]"}, "shortest_distances_of_other_pairs_Å": {"V–V": 3.7, "Al–Al": 3.7}, "lowest_mixture_of_other_formulas": [{"formula": "V2Ga5", "space_group": "P4/mbm", "share_of_atoms": 0.583, "formation_energy_eV_per_atom": -0.305, "structure_is_from": "the Materials Project"}, {"formula": "VAl3", "space_group": "I4/mmm", "share_of_atoms": 0.333, "formation_energy_eV_per_atom": -0.336, "structure_is_from": "the Materials Project"}, {"formula": "Ga", "share_of_atoms": 0.083}], "energy_above_that_mixture_meV_per_atom": 20}, "structure": {"cell": {"a": 3.7, "c": 8.375}, "sites": [["V", "2a", 0, 0, 0], ["Ga", "2b", 0, 0, 0.5], ["Ga", "2c", 0, 0.5, 0.25], ["Al", "2d", 0, 0.5, 0.75]], "relaxed_in": "r²SCAN", "before_relaxation": {"source": "a calculated one from the Alexandria database", "space_group": "I-4m2", "cell": {"a": 3.731, "c": 8.459}, "sites": [["V", "2a", 0, 0, 0], ["Ga", "2b", 0, 0, 0.5], ["Ga", "2c", 0, 0.5, 0.25], ["Al", "2d", 0, 0.5, 0.75]]}}, "notes_on_the_results": {"notes": ["The relaxed crystal is itself among the listed phases, one from Alexandria.", "No lower state came from starting with parallel or opposed spins.", "It has no gap, as the valence and conduction bands overlap, by at least 0.27 eV."]}, "run_times": {"relaxation_and_ground_state": ["The learned potential PET-OMat, first guess at the structure, which DFT may not use (4 atoms): 12 s on 4 vCPUs (AMD EPYC).", "r²SCAN single point, 8 runs: from 7 s (4 atoms, 600 k-points, light settings) to 29 s (8 atoms, 300 k-points, spin-polarised, light settings) on 4 vCPUs (AMD EPYC), summing to 1.8 min.", "r²SCAN relaxation (4 atoms, 600 k-points, 6 steps): 11 s on 4 vCPUs (AMD EPYC).", "r²SCAN relaxation (4 atoms, 3,888 k-points, 3 steps): 11 s on 16 vCPUs (AMD EPYC).", "r²SCAN single point with band energies, 3 runs (4 atoms, 864 k-points): from 6 s (bands at 12 k-points) to 19 s (bands at 336 k-points) on 4 vCPUs (AMD EPYC), summing to 34 s.", "r²SCAN single point with band energies (4 atoms, 864 k-points, bands at 1,068 k-points): 8 s on 16 vCPUs (AMD EPYC).", "Together these used 16 vCPU-minutes."]}}